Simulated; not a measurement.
{"material": "amorphous SiO₂/largely crystalline HfO₂ with an oxide layer of 50% Al and 50% Ce, at 10.9×10¹⁴ cations/cm²", "family": "thinner and thicker dipole layers between amorphous silica and largely crystalline hafnia", "design": {"dopant": "Al", "codopant": "Ce", "share": 50, "cations": 12}, "added_cations_1e14_per_cm2": {"Al": 5.44, "Ce": 5.44}, "method": "Learned potentials made this structure. NEP89 quenched the two films, and PET-MAD relaxed them, and then, with every mass set to 25 u, melted the middle of the stack at 5000 K, held it at 3200 K for 4.5 ps, cooled it to 1400 K in 9 ps and then to 100 K, and relaxed it. r²SCAN at 500 eV (PAW, Γ point, dipole correction) then relaxed it for up to 12 steps, towards 0.12 eV/Å. Atoms tagged 0 stayed where the potentials put them, and those tagged 2 moved as one body. The undoped stacks' and crystalline oxides' values were calculated beforehand in the DFT code, with the same PAW files. A threshold shift is the vacuum step of a blank, which is the same stack with a layer of HfO₂, less this stack's. The blank's layer has as many cations as this one. What HSE06 adds to the blank is taken from a blank with eight. No cell was tested for whether bonds still join the silica to the hafnia.", "check_against_measurements": "At this dose the method failed its check. With La, Al and Y, mean shifts from the blank were 0.37 V off, where predicting no shift gives 0.29, though the three came out in the measured order. From the stack with no layer, which wasn't the check's zero, they were 0.20 V off. The measured values were interpolated or scaled from other doses, and the other elements and quantities are unchecked at this one. Measured with Al alone, in other stacks: +40 mV for each 10¹⁴/cm² (Suarez-Segovia et al., IEEE Electron Device Letters), and +0.12 V for 0.56 nm of its oxide (Zheng et al., IEEE Transactions on Electron Devices, 2022). No measured shift was compared for Ce.", "limits": "There is no silicon channel, gate metal or fixed charge, and the layer was put at the interface by hand. The potentials have no explicit long-range electrostatics. PET-MAD's energies favour large dipoles more than r²SCAN's do, so it probably exaggerates differences between layers. The slab's free faces can set its gap. The melt's height is fixed by an assumed volume for each oxide, which the added thickness mostly repeats.", "note": "This is one small glass. Its step scatters from glass to glass by 0.6 to 1.2 V, depending on the layer, so only the mean of many is a prediction. A state's shares are as the DFT code divides it among the atoms, and another division would give other shares.", "zero_of_the_shifts": "The blank only adds HfO₂ to HfO₂, which should shift nothing, yet its vacuum step lies 0.41 ± 0.05 V from that of the stack with no layer, for an unknown cause. So the zero of these shifts is unsure by about that much, and those from the blank were mostly more negative than the measured ones.", "threshold_shift_of_all_cells_V": {"mean": -0.475, "standard_error": 0.065, "cells": 122, "mean_from_the_stack_with_no_layer": -0.058}, "r2SCAN": {"vacuum_step_hafnia_less_silica_eV": -1.035, "slab_gap_eV": 0.627, "highest_filled_state_shares": {"O": 0.95, "Si": 0.0, "Hf": 0.05, "Ce": 0.0, "Al": 0.0}, "lowest_empty_state_shares": {"O": 0.03, "Si": 0.0, "Hf": 0.0, "Ce": 0.97, "Al": 0.0}, "threshold_shift_V": -0.848, "largest_force_left_eV_per_angstrom": 0.116, "dopants": {"Al": {"effective_coordination_number": 4.01, "oxygen_bond_angstrom": 1.778, "share_of_its_oxygens_on_Si": 0.57, "share_of_its_oxygens_on_Hf": 0.1}, "Ce": {"effective_coordination_number": 4.67, "oxygen_bond_angstrom": 2.22, "share_of_its_oxygens_on_Si": 0.27, "share_of_its_oxygens_on_Hf": 0.46}}, "Si_O_Si_bridges": 39, "oxygens_on_one_Si": 18, "O_O_bonds": 0}, "structure_from_the_learned_potentials": {"cell_angstrom": [10.5, 10.5, 30.0], "elements": "O O O Si O O O Si Si Si O O O O Si O O O O O O O O O O Si Si O O O Si Si O Si O O Si O O O Si Si Si O Si O O Si O O O O O O O O Si O Si O O Si Si O Si O Si Si O Si O O O Hf O O Hf O O Hf O O O Hf O O Hf Hf Hf O O Hf Hf O O O Hf Hf O O O O O O O Hf O Hf Hf Hf O O O O O O O Hf O O Hf O O Hf O Hf O O O Hf Hf O Hf O O O O O O O O Hf Hf O O O Ce Al O O O Al O O O Al O O O O O O Al O Ce Al O O O O O Al Ce Ce Ce Ce O", "tags": "100111011010110110000010100110101110001000001010011100100010110000110111221221111112122221112211212222122111121212221111221121111111212112222121111111111111111111111111111111111", "positions_angstrom": [[0.199, 0.849, 15.416], [8.244, 7.063, 5.06], [1.873, 1.411, 6.879], [2.741, 6.402, 11.512], [1.924, 5.353, 17.359], [2.527, 6.14, 9.947], [1.326, 9.439, 7.148], [7.922, 6.417, 10.857], [9.871, 2.705, 9.55], [7.905, 9.722, 8.355], [6.462, 1.45, 11.149], [9.821, 8.393, 6.338], [9.326, 5.843, 11.465], [8.334, 2.612, 15.698], [4.308, 3.884, 6.268], [2.227, 5.256, 12.517], [4.93, 3.574, 10.515], [9.495, 9.501, 8.685], [7.973, 9.884, 5.144], [5.726, 4.216, 5.545], [7.394, 2.097, 5.412], [3.8, 10.243, 7.373], [8.458, 0.112, 12.189], [7.485, 3.846, 7.461], [7.565, 5.952, 9.343], [7.238, 3.66, 5.848], [0.405, 1.994, 6.628], [0.327, 2.984, 10.892], [6.816, 5.901, 11.912], [1.698, 5.361, 7.615], [4.309, 7.641, 14.97], [2.68, 9.256, 7.996], [2.445, 3.634, 9.749], [2.917, 10.388, 10.779], [8.762, 1.733, 10.163], [7.784, 0.582, 7.474], [1.443, 4.853, 6.084], [3.001, 4.612, 5.574], [4.332, 6.591, 11.807], [8.394, 4.509, 5.07], [8.338, 4.94, 8.319], [3.43, 1.327, 7.268], [1.965, 6.646, 8.554], [0.536, 7.417, 8.611], [5.922, 10.464, 10.735], [4.382, 4.26, 7.872], [9.358, 4.196, 9.283], [0.031, 8.687, 7.74], [7.431, 8.528, 7.316], [2.365, 9.368, 9.612], [5.928, 9.548, 12.088], [5.524, 6.731, 14.141], [0.649, 3.451, 5.991], [0.347, 5.81, 5.281], [6.889, 9.851, 9.584], [4.195, 2.248, 6.181], [9.213, 5.822, 5.596], [9.158, 5.789, 7.223], [5.43, 5.838, 12.692], [9.852, 1.128, 5.748], [4.724, 7.267, 16.498], [1.929, 2.64, 10.927], [8.248, 0.815, 5.92], [3.086, 7.684, 7.935], [8.273, 8.459, 5.901], [10.147, 2.132, 8.023], [1.814, 4.087, 16.321], [3.98, 3.434, 9.235], [3.798, 1.894, 8.74], [8.044, 1.552, 11.612], [4.434, 0.078, 10.235], [3.112, 10.189, 12.369], [9.195, 0.95, 22.665], [5.272, 9.787, 23.365], [8.234, 2.81, 12.64], [3.998, 2.644, 24.563], [5.471, 6.108, 23.053], [3.033, 9.2, 19.941], [9.559, 7.756, 22.198], [0.959, 2.556, 19.175], [0.784, 7.786, 18.664], [7.797, 5.134, 14.504], [2.821, 7.05, 14.705], [2.891, 7.67, 24.309], [9.362, 6.09, 20.124], [1.103, 4.32, 22.87], [5.365, 2.574, 23.023], [7.825, 0.908, 24.201], [0.433, 6.316, 22.853], [3.42, 3.895, 16.015], [10.267, 2.306, 20.762], [1.319, 9.617, 18.934], [2.651, 4.323, 24.172], [3.452, 9.625, 24.758], [9.037, 3.925, 22.369], [7.185, 6.913, 21.982], [0.032, 2.518, 23.13], [4.092, 0.501, 20.481], [6.07, 8.056, 23.854], [6.92, 5.895, 24.55], [3.857, 4.227, 22.527], [6.385, 4.293, 22.646], [4.934, 2.481, 20.73], [8.785, 9.428, 24.163], [1.196, 8.265, 23.4], [0.886, 5.927, 19.314], [8.364, 8.274, 13.678], [8.912, 0.578, 20.063], [8.762, 4.013, 20.3], [8.046, 7.529, 23.724], [5.689, 2.071, 16.762], [9.194, 2.577, 24.682], [7.557, 7.54, 16.262], [1.52, 2.653, 24.735], [1.621, 6.079, 24.614], [1.175, 0.661, 23.194], [4.568, 3.781, 18.554], [8.192, 7.756, 20.457], [8.044, 10.072, 15.992], [5.201, 9.502, 21.263], [10.282, 9.758, 22.601], [3.924, 7.697, 22.651], [6.23, 7.897, 19.415], [3.943, 4.402, 20.416], [6.208, 10.464, 24.94], [6.303, 2.462, 18.906], [5.126, 0.511, 18.784], [10.35, 0.827, 18.417], [8.254, 9.607, 21.253], [4.432, 7.751, 20.437], [9.184, 1.089, 16.595], [0.264, 10.056, 20.661], [7.957, 4.221, 24.048], [1.463, 6.409, 21.121], [6.488, 0.846, 22.636], [5.041, 5.945, 21.057], [7.739, 0.997, 18.262], [6.718, 2.66, 24.531], [9.35, 5.953, 24.06], [3.874, 0.848, 22.687], [4.076, 5.936, 24.572], [4.139, 5.384, 17.325], [2.75, 1.044, 24.333], [2.289, 10.098, 17.201], [2.497, 1.232, 19.406], [5.188, 4.317, 13.169], [6.402, 3.074, 15.0], [8.732, 8.528, 15.36], [1.034, 4.46, 14.963], [1.425, 2.731, 17.124], [3.616, 6.267, 19.111], [6.769, 6.206, 15.497], [5.908, 4.925, 16.318], [4.49, 9.179, 14.607], [7.212, 4.207, 19.094], [1.679, 5.872, 14.05], [7.702, 2.158, 20.438], [3.203, 0.86, 15.019], [10.195, 4.133, 18.84], [2.906, 2.661, 12.191], [0.064, 6.476, 13.697], [0.423, 9.58, 13.173], [4.644, 2.918, 12.167], [8.101, 8.02, 11.048], [9.416, 4.556, 13.317], [4.22, 0.187, 13.64], [5.191, 1.695, 13.443], [8.511, 9.064, 18.805], [1.876, 1.083, 10.476], [2.056, 4.079, 19.94], [1.905, 7.729, 11.847], [7.575, 9.122, 12.402], [1.422, 9.698, 15.057], [6.766, 9.303, 17.751], [10.338, 8.043, 12.093], [3.515, 1.441, 16.98], [10.396, 8.57, 15.857]]}, "structure_after_r2SCAN": {"cell_angstrom": [10.5, 10.5, 30.0], "elements": "O O O Si O O O Si Si Si O O O O Si O O O O O O O O O O Si Si O O O Si Si O Si O O Si O O O Si Si Si O Si O O Si O O O O O O O O Si O Si O O Si Si O Si O Si Si O Si O O O Hf O O Hf O O Hf O O O Hf O O Hf Hf Hf O O Hf Hf O O O Hf Hf O O O O O O O Hf O Hf Hf Hf O O O O O O O Hf O O Hf O O Hf O Hf O O O Hf Hf O Hf O O O O O O O O Hf Hf O O O Ce Al O O O Al O O O Al O O O O O O Al O Ce Al O O O O O Al Ce Ce Ce Ce O", "tags": "100111011010110110000010100110101110001000001010011100100010110000110111221221111112122221112211212222122111121212221111221121111111212112222121111111111111111111111111111111111", "positions_angstrom": [[0.283, 0.774, 15.168], [8.244, 7.063, 5.06], [1.873, 1.411, 6.879], [2.705, 6.352, 11.536], [2.037, 5.104, 17.143], [2.473, 6.158, 9.968], [1.326, 9.439, 7.148], [7.871, 6.402, 10.805], [9.87, 2.687, 9.543], [7.905, 9.722, 8.355], [6.456, 1.475, 10.993], [9.821, 8.393, 6.338], [9.29, 5.832, 11.387], [8.445, 2.458, 15.59], [4.308, 3.884, 6.268], [2.119, 5.162, 12.444], [4.899, 3.574, 10.509], [9.495, 9.501, 8.685], [7.973, 9.884, 5.144], [5.726, 4.216, 5.545], [7.394, 2.097, 5.412], [3.8, 10.243, 7.373], [8.329, 0.106, 12.211], [7.485, 3.846, 7.461], [7.534, 5.959, 9.288], [7.238, 3.66, 5.848], [0.405, 1.994, 6.628], [0.313, 3.002, 10.91], [6.772, 5.814, 11.802], [1.698, 5.361, 7.615], [4.41, 7.493, 14.915], [2.68, 9.256, 7.996], [2.421, 3.622, 9.73], [2.865, 10.368, 10.773], [8.82, 1.656, 10.162], [7.784, 0.582, 7.474], [1.443, 4.853, 6.084], [3.001, 4.612, 5.574], [4.296, 6.486, 11.822], [8.394, 4.509, 5.07], [8.338, 4.94, 8.319], [3.43, 1.327, 7.268], [1.965, 6.646, 8.554], [0.536, 7.417, 8.611], [5.886, 10.489, 10.672], [4.382, 4.26, 7.872], [9.321, 4.169, 9.305], [0.031, 8.687, 7.74], [7.431, 8.528, 7.316], [2.333, 9.35, 9.61], [5.857, 9.617, 12.093], [5.628, 6.606, 14.068], [0.649, 3.451, 5.991], [0.347, 5.81, 5.281], [6.853, 9.818, 9.565], [4.195, 2.248, 6.181], [9.213, 5.822, 5.596], [9.158, 5.789, 7.223], [5.433, 5.726, 12.641], [9.852, 1.128, 5.748], [4.838, 7.133, 16.434], [1.916, 2.631, 10.916], [8.248, 0.815, 5.92], [3.086, 7.684, 7.935], [8.273, 8.459, 5.901], [10.147, 2.132, 8.023], [1.948, 3.848, 16.102], [3.965, 3.434, 9.222], [3.798, 1.894, 8.74], [8.005, 1.526, 11.556], [4.382, 0.092, 10.237], [3.078, 10.111, 12.355], [9.314, 0.642, 22.382], [5.39, 9.479, 23.083], [8.174, 2.777, 12.585], [4.116, 2.336, 24.281], [5.589, 5.8, 22.771], [3.144, 8.918, 19.629], [9.671, 7.464, 21.91], [1.073, 2.283, 18.929], [0.916, 7.506, 18.36], [7.934, 4.967, 14.313], [2.944, 6.859, 14.631], [3.009, 7.362, 24.027], [9.49, 5.8, 19.852], [1.222, 4.012, 22.588], [5.483, 2.266, 22.74], [7.943, 0.6, 23.919], [0.552, 6.008, 22.57], [3.541, 3.711, 15.751], [10.391, 2.009, 20.512], [1.429, 9.339, 18.626], [2.769, 4.015, 23.89], [3.57, 9.317, 24.476], [9.164, 3.637, 22.089], [7.303, 6.604, 21.694], [0.151, 2.21, 22.848], [4.187, 0.203, 20.216], [6.189, 7.748, 23.572], [7.038, 5.587, 24.268], [3.976, 3.919, 22.245], [6.504, 3.985, 22.364], [5.044, 2.186, 20.453], [8.903, 9.12, 23.881], [1.315, 7.957, 23.118], [1.004, 5.656, 19.049], [8.368, 8.162, 13.527], [9.028, 0.312, 19.844], [8.883, 3.742, 20.027], [8.164, 7.221, 23.442], [5.809, 1.844, 16.512], [9.312, 2.269, 24.4], [7.744, 7.326, 16.096], [1.638, 2.345, 24.453], [1.74, 5.771, 24.332], [1.293, 0.353, 22.912], [4.673, 3.516, 18.291], [8.314, 7.465, 20.192], [8.148, 9.878, 15.777], [5.302, 9.208, 20.973], [10.401, 9.45, 22.319], [4.043, 7.389, 22.369], [6.344, 7.617, 19.158], [4.041, 4.116, 20.166], [6.327, 10.156, 24.658], [6.418, 2.208, 18.679], [5.214, 0.241, 18.5], [10.453, 0.566, 18.156], [8.347, 9.319, 20.974], [4.518, 7.457, 20.191], [9.283, 0.883, 16.392], [0.37, 9.745, 20.373], [8.076, 3.913, 23.766], [1.595, 6.128, 20.846], [6.606, 0.538, 22.354], [5.16, 5.649, 20.771], [7.833, 0.711, 18.05], [6.837, 2.352, 24.249], [9.468, 5.645, 23.778], [3.993, 0.54, 22.405], [4.194, 5.628, 24.29], [4.25, 5.151, 17.112], [2.869, 0.736, 24.051], [2.375, 9.893, 16.89], [2.61, 0.949, 19.141], [5.204, 4.217, 13.132], [6.552, 2.916, 14.81], [8.867, 8.353, 15.182], [1.084, 4.296, 14.814], [1.605, 2.476, 16.895], [3.683, 5.986, 18.884], [6.934, 6.018, 15.331], [6.034, 4.752, 16.118], [4.612, 9.016, 14.5], [7.336, 3.94, 18.812], [1.684, 5.799, 14.018], [7.817, 1.906, 20.195], [3.38, 0.706, 14.807], [10.296, 3.824, 18.558], [2.899, 2.616, 12.173], [0.035, 6.333, 13.649], [0.331, 9.642, 12.799], [4.631, 2.855, 12.126], [8.011, 8.004, 10.983], [9.588, 4.433, 13.142], [4.445, -0.015, 13.44], [5.275, 1.593, 13.287], [8.64, 8.769, 18.532], [1.826, 1.07, 10.473], [2.161, 3.795, 19.68], [1.933, 7.678, 11.998], [7.522, 9.083, 12.35], [1.546, 9.72, 14.652], [6.858, 9.048, 17.561], [10.308, 7.968, 11.987], [3.656, 1.198, 16.788], [10.569, 8.466, 15.468]]}, "run_times": ["melt and quench of 2 cells with the learned potential PET-MAD, 64 runs (177 atoms): 2,208 to 4,843 s each on 4 vCPUs (AMD EPYC, Intel Xeon).", "r²SCAN relaxation, 127 runs (177 atoms): 506 to 12,526 s each on 16 vCPUs (AMD EPYC, Intel Xeon).", "HSE06 single point, 4 runs (177 atoms): 598 to 713 s each on 16 vCPUs (AMD EPYC).", "r²SCAN relaxation, with no result as it passed its time limit: 21,604 s on 16 vCPUs (AMD EPYC)."]}